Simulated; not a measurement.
{"formula": "SiO2", "space_group": "C2/m", "property": "band gap under pressure", "method": {"name": "r²SCAN, from cells of slightly less and more volume with the shape and atoms relaxed, at 0 K", "program": "dft", "known_error": "In our tests of r²SCAN on nine mostly stiff crystals without moments, the gap's dE/d ln V was on average 1.0 eV from the measured one and its dE/dP 7 meV per GPa, though a soft crystal's error per GPa can be many times that."}, "notes": ["The remaining notes are on the crystal's structure and ground state.", "A real form can lie above another if it is made at high pressure or temperature. DFT can also misrank two forms, as r²SCAN puts rutile above anatase, and hcp Co above bcc.", "The gap in r²SCAN is typically 20 to 30% too narrow, by our tests."], "caution": "Some of these results are doubtful; see the notes after them.", "values": {"gap_slope_with_pressure_meV_per_GPa": null, "gap_slope_with_log_volume_eV": null, "least_direct_gap_slope_with_log_volume_eV": null, "hydrostatic_bulk_modulus_GPa": null}, "structure": {"cell": {"a": 10.447, "b": 15.105, "c": 8.938, "beta": 105.59}, "sites": [["Si", "8j", 0.0976, 0.1023, 0.3108], ["Si", "8j", 0.148, 0.2557, 0.1051], ["Si", "8j", 0.1958, 0.1025, 0.6702], ["O", "4e", 0.25, 0.25, 0], ["O", "4g", 0, 0.2745, 0], ["O", "4i", 0.1197, 0, 0.2728], ["O", "4i", 0.2373, 0, 0.7037], ["O", "8j", 0.0591, 0.122, 0.7166], ["O", "8j", 0.1541, 0.163, 0.1961], ["O", "8j", 0.1761, 0.1241, 0.4886], ["O", "8j", 0.1886, 0.3358, 0.228]], "relaxed_in": "r²SCAN", "starting_structure": "a measured one from the Crystallography Open Database"}, "ground_state": {"method": "r²SCAN", "program": "dft", "energy_above_hull_meV_per_atom": 21, "band_gap_eV": 6.32, "magnetic_order": "none"}, "notes_on_the_results": {"notes": ["The atoms move on by up to 0.12 Å once they are relaxed more tightly, even with no strain, so the numbers that follow may be far off, and don't count as results. With 2% less and more volume (steps of 0.02 in ln V), and the shape and atoms relaxed, the pressure changes by +1.16 and −1.41 GPa, which is a bulk modulus of 64.3 GPa. Each 1% of volume changes a by 0.36%, b by 0.41% and c by 0.26%, and the angles too. The r²SCAN gap changes by +85 meV when squeezed and by −90 meV when stretched, so dE/d ln V is −4.39 eV and dE/dP is 68.2 meV per GPa. The gap stays direct, so the least direct gap has nearly the same slope.", "Its elastic constants didn't settle whether the structure is mechanically stable, and these results are for it with its symmetry kept.", "The remaining notes are on the crystal's structure and ground state.", "The crystal lies 21 meV per atom above another structure of this formula, a measured one (COD 9005017) in space group P3_221."]}, "run_times": {"this_property": ["r²SCAN relaxation in a fixed cell, 9 runs (36 atoms, 64 k-points): from 39 s (5 steps) to 94 s (11 steps) on 16 vCPUs (AMD EPYC), summing to 10 min.", "r²SCAN single point with band energies, 3 runs (36 atoms, 18 k-points, bands at 30 k-points): 14 to 18 s each on 16 vCPUs (AMD EPYC), summing to 47 s.", "Together these used 2.9 vCPU-hours."]}}